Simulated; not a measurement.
{"formula": "Mg6SnO8", "space_group": "Fm-3m", "property": "point defect", "of": {"defect": "interstitial H"}, "method": {"name": "r²SCAN supercell at one k-point, searched from several starting structures in PBEsol, corrected for its size, and set against HSE06's band edges", "program": "VASP 6.6.1, with our DFT code for the band edges and the permittivity, and pydefect 0.10.1 for the correction"}, "notes": ["Charges from +1 to −1 were calculated, in a supercell of 90 atoms whose images lie 10.5 Å apart. There, at one mean-value k-point, away from Γ, VASP relaxed eleven defect structures with PBEsol, and then, with r²SCAN, the best at each charge that the defect held. A relaxation stops, often at its first step in the second functional, once it is predicted to gain under 4 meV more in the first or 8 meV in the second, and that gain is counted. One that runs out of steps may have up to 50 meV left. The size correction (after Kumagai and Oba) uses a static permittivity of 9.7.", "Only its likeliest places were calculated, so a lower one may have been missed. Only the nearest neighbours are listed, so longer bonds may be left out. HSE06 often makes so wide a gap too narrow, by a few tenths of an eV or, in the widest, by over 2 eV, so levels may lie further from one edge or both than is given, and one just inside the true gap may be missed. The edges' error also passes into the formation energies of charged states, and of those with a shallow or localised carrier.", "The remaining notes are on the crystal's structure and ground state.", "The gap in r²SCAN is typically 20 to 30% too narrow, by our tests."], "caution": "Some of these results are doubtful; see the notes after them.", "structure": {"cell": {"a": 8.537}, "sites": [["Mg", "24d", 0, 0.25, 0.25], ["Sn", "4a", 0, 0, 0], ["O", "8c", 0.25, 0.25, 0.25], ["O", "24e", 0.2391, 0, 0]], "relaxed_in": "r²SCAN", "starting_structure": "a guess, made by putting other elements into a known structure and scaling its cell"}, "values": {"host_band_gap_eV": 5.57, "stable_charges": [1, 0], "further_charges_may_be_stable": true, "transition_levels": [{"charges": "+1/0", "above_valence_band_eV": null, "below_conduction_band_eV": null}], "formation_energy_with_fermi_level_at_valence_band_top_eV": {"+1": -2.16, "0": null, "-1": 7.82}, "formation_energy_with_fermi_level_in_mid_gap_eV": 0.62, "growth_for_these_energies": {"favours_the_defect": "most", "chemical_potentials_from_elements_at_0_K_eV": {"H": -0.71}, "in_equilibrium_with": ["H₂ gas at 1000 K and 1 bar"]}, "unpaired_electrons": {"+1": 0, "0": 1}}, "ground_state": {"method": "r²SCAN", "program": "our DFT code", "energy_above_hull_meV_per_atom": 64, "magnetic_order": "none"}, "notes_on_the_results": {"notes": ["The perfect crystal gains by a distortion that a defect or a carrier set off in another calculation, so it is probably unstable at 0 K, and these numbers are for the undistorted form.", "Aligned by the mean electrostatic potential, HSE06's valence-band top lies 0.78 eV below r²SCAN's, and its conduction-band bottom 0.13 eV above r²SCAN's, whose gap is 4.66 eV with the supercell's settings. These values leave out spin–orbit coupling, which hardly changes the ground state's gap. Unless it is said below, a deep level stays put while those edges move, so its depth changes by that edge's shift.", "It isn't known whether the defect can turn negative.", "At a charge of +1, it has 1 O at 0.97 Å. At a charge of 0 the defect has the localised electron. 39% of its orbital is on one Sn, with 51% in all on five O nearby. The Sn's 6 bonds to O, of 2.01 to 2.30 Å, lengthen by between 0.02 and 0.26 Å.", "At a charge of −1 it or the atoms near it can rearrange, but the best such structure that was found misses being stable by 0.20 eV where it comes nearest: it has 1 O at 0.97 Å, and one O atom has moved 0.8 Å towards it.", "The following capture's numbers are only for information, and aren't settled, since the energy of one of its two charges isn't. At a charge of 0 the defect can capture a hole from the valence-band top, which frees 4.21 eV. The atoms then move, by 2.0 amu^½ Å in mass-weighted distance, and give 1.76 eV to phonons, so the emission peaks at 2.45 eV. Of that relaxation, 0.48 eV is the correction for the cell's size, mostly for the ions' polarisation beyond it. The motion and its forces are only those within the cell. By the forces that set off that motion, the phonons' mean energy is 61 meV, and so the Huang–Rhys factor is 29. That makes the band 0.77 eV wide at half its height in the cold, and 0.85 eV at 300 K. The two states' parabolas cross 0.85 eV up, which is the classical barrier to capture without light. Any error in HSE06's gap passes into these energies.", "In r²SCAN the lowest state at a charge of −1 came from the proton's own structure, and lies 0.73 eV below the best from the other starting structures. From +1 to that state the H stays bonded to O, and one Sn–O bond lengthens from 2.30 to 2.69 Å.", "At a charge of 0 the electron is loosely trapped. In our tests such ones came out up to 1.1 eV deeper than in HSE06, so that charge's energy and levels aren't settled.", "These numbers aren't settled, and are only for information. With the Fermi level at the valence-band top, the formation energy came out at 2.05 eV at a charge of 0. A localised carrier's energy is from an orbital of the distorted cell without it, and moves with its band edge from r²SCAN to HSE06. Counted from the valence-band top, the runs put the level (+1/0) at 4.21 eV.", "H₂ is taken as no richer than at 1000 K and 1 bar, and all else is at 0 K. Steam and hydrogen's other gaseous compounds are counted only as solids at 0 K, so in a crystal that hydrogen reduces easily the true formation energy is higher. With the Fermi level less than 2.16 eV above the valence-band top its energy is below zero, so it would form until it had pushed the Fermi level back."], "on_the_method": {"known_error": "This sort of defect wasn't checked systematically, but donors' levels deeper than 0.1 eV were 0.4 eV from measured ones on average, and anion vacancies' 0.6 eV; formation energies were 0.5 eV off for Schottky and Frenkel pairs, nearly all in halides, and a like calculation of neutral oxygen vacancies was 0.8 eV off."}}, "run_times": {"this_property": ["Our DFT code, HSE06 single point with band energies (15 atoms, 3×3×3 k-mesh, bands at 1 k-point): 12 s on 16 vCPUs (AMD EPYC).", "Our DFT code, r²SCAN single point with band energies (15 atoms, 5×5×5 k-mesh, bands at 4 k-points): 4 s on 4 vCPUs (AMD EPYC).", "Our DFT code, r²SCAN DFPT Γ-point phonons, permittivity and Born charges with their ground state (15 atoms, 4×4×4 k-mesh, further k-points of its own for the field's response): 16 s on 16 vCPUs (AMD EPYC).", "pydefect, finite-size charge corrections, 16 runs: 2 to 4 s each on 4 vCPUs (AMD EPYC), summing to 39 s.", "Its runs, timed or not, include those on the perfect crystal, and any on an element, but not those behind its hull of competing phases."]}}